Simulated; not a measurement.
{"formula": "Nb2IrGa3", "space_group": "P6_3/mmc", "property": "electric field gradients and quadrupole couplings", "method": {"name": "r²SCAN", "program": "dft", "known_error": "These runs use's own PAW data, which differ from the ground state's."}, "notes": ["The gradients are for atoms at rest. Vzz is the tensor's principal value of largest size. A coupling is the size of eQVzz/h, for the isotope's tabulated quadrupole moment Q (Stone, IAEA, INDC(NDS)-0833, 2021).", "Spin–orbit coupling is left out, which can move the gradients at and beside Ir. In our tests it moved some heavy elements' by next to nothing, and Bi's in Bi₂Se₃ by over half."], "caution": "Some of these results are doubtful; see the notes after them.", "structure": {"cell": {"a": 5.148, "c": 8.013}, "sites": [["Nb", "4f", "1/3", "2/3", 0.0737], ["Ir", "2a", 0, 0, 0], ["Ga", "6h", 0.8282, 0.6564, 0.25]], "relaxed_in": "r²SCAN", "starting_structure": "a calculated one from the Alexandria database"}, "values": {"sites": {"Nb": {"Vzz_1e21_V_per_m2": -0.28, "asymmetry": 0.0, "isotope": "93Nb", "quadrupole_coupling_size_MHz": 2.14, "highest_NQR_line_MHz": 0.357}, "Ir": {"Vzz_1e21_V_per_m2": 2.51, "asymmetry": 0.0, "Vzz_axis": "along c", "isotope": "191Ir", "quadrupole_coupling_size_MHz": 49.6, "highest_NQR_line_MHz": 24.8}, "Ga": {"Vzz_1e21_V_per_m2": -5.72, "asymmetry": 0.43, "isotope": "69Ga", "quadrupole_coupling_size_MHz": 23.7, "highest_NQR_line_MHz": 12.2}}}, "ground_state": {"method": "r²SCAN", "program": "dft", "energy_above_hull_meV_per_atom": 0, "magnetic_order": "none"}, "notes_on_the_results": {"notes": ["By Löwdin's projections in the DFT code, Ir's d orbitals hold 8.04 electrons, and dxy + dx²−y² − (dxz + dyz)/2 − dz² is −0.11, with z along the axis of Vzz. These counts move charge from anions to cations, so they compare only between sites with like neighbours, and to about 0.03 electron. A positive imbalance makes Vzz more positive, but uneven p orbitals, which aren't counted, often outweigh it.", "The gradient at Ir is less sure than the known error says.", "At Nb and Ga, a coarser mesh of k-points may change the gradient by up to a quarter, or by 0.04 × 10²¹ V/m² where it is small."]}, "run_times": {"this_property": ["r²SCAN single point with electric field gradients (12 atoms, 1,176 k-points): 28 s on 4 vCPUs (Intel Xeon).", "r²SCAN single point with electric field gradients on a coarser k-mesh as a check (12 atoms, 600 k-points): 82 s on 4 vCPUs (Intel Xeon).", "r²SCAN single point (12 atoms, 600 k-points): 31 s on 4 vCPUs (AMD EPYC).", "Together these used 9.4 vCPU-minutes."]}}